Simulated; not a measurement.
{"formula": "PtSe", "space_group": "P4_2/m", "property": "electric field gradients and quadrupole couplings", "method": {"name": "r²SCAN", "program": "dft", "known_error": "In our tests on 74 crystals, 83 quadrupole couplings of various elements lay typically 10% from the measured ones, and within 25% four times in five, though small ones can be far off."}, "notes": ["The gradients are for atoms at rest. Vzz is the tensor's principal value of largest size. A site's number counts its element's sites in the structure's order.", "Spin–orbit coupling is left out, which can move the gradients at and beside Pt. In our tests it moved some heavy elements' by next to nothing, and Bi's in Bi₂Se₃ by over half."], "caution": "Some of these results are doubtful; see the notes after them.", "structure": {"cell": {"a": 6.761, "c": 6.948}, "sites": [["Pt", "2c", 0, 0.5, 0], ["Pt", "2e", 0, 0, 0.25], ["Pt", "4j", 0.4707, 0.2573, 0], ["Se", "8k", 0.194, 0.3072, 0.2274]], "relaxed_in": "r²SCAN", "starting_structure": "a calculated one from the Open Quantum Materials Database"}, "values": {"sites": {"Pt1": {"Vzz_1e21_V_per_m2": null}, "Pt2": {"Vzz_1e21_V_per_m2": null}, "Pt3": {"Vzz_1e21_V_per_m2": null}, "Se": {"Vzz_1e21_V_per_m2": -7.8, "asymmetry": 0.24, "Vzz_axis": "at 17° to its shortest bond (to Pt)"}}}, "ground_state": {"method": "r²SCAN", "program": "dft", "energy_above_hull_meV_per_atom": 17, "magnetic_order": "none"}, "notes_on_the_results": {"notes": ["In 10²¹ V/m², Vzz comes out as +15.5 (asymmetry 0.55) at Pt1, +2.36 (asymmetry 0.00) at Pt2 and +1.28 (asymmetry 0.25) at Pt3. That isn't given as a value, since it's what is left of large parts that cancel, on which our codes have disagreed.", "By Löwdin's projections, Se's p orbital along the axis of Vzz holds 1.48 electrons, and the two across it 1.41 each on average. These counts move charge from anions to cations, so they compare only between sites with like neighbours, and to about 0.03 electron. In our tests an imbalance of under 0.2 electron followed the gradient poorly.", "The remaining notes are on the crystal's structure and ground state.", "The ground state's band edges weren't searched for again with spin–orbit coupling, so its gap with that may be too wide.", "In r²SCAN, a gap as narrow as this crystal's is often half the real one, or less."]}, "run_times": {"this_property": ["r²SCAN single point with electric field gradients (16 atoms, 128 k-points): 24 s on 4 vCPUs (AMD EPYC).", "r²SCAN single point (16 atoms, 128 k-points): 32 s on 4 vCPUs (AMD EPYC).", "Together these used 3.7 vCPU-minutes."]}}